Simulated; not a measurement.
{"formula": "SrAg2F4", "space_group": "Cmmm", "property": "relaxed structure and formation energy", "method": {"name": "r²SCAN", "program": "dft", "known_error": "On oxides and halides in our tests, it missed measured formation enthalpies by 0.07 eV per atom and volumes by 1% on average. Its competing phases and elements may have used any of our builds. Put on one zero, their energies agreed within 0.13 meV per atom in nine of ten, but about one magnetic run in fifty ended in another state."}, "notes": ["A learned potential took the relaxation's first steps, and DFT finished it. No distortion of lower symmetry was looked for, except any that an order of spins or orbitals brings, so the crystal may be unstable against one.", "The hull is built from a list of measured and predicted phases of these elements, in the same method. Most of those were relaxed by a learned potential and then loosely by DFT, which in a few left the potential's cell as it was.", "In our tests the cohesive energies of 22 transition metals missed by 0.4 eV per atom on average, and a compound carries its elements' errors in proportion.", "A label such as F1 counts that element's sites, in the structure's order.", "The formation energy is relative to fcc Ag, fcc Sr (ferromagnetic in r²SCAN, unlike the real metal; the moments lower that metal by about 8 meV per Sr atom) and F₂ molecules.", "Our list of phases has no other structure of this formula, so none was compared.", "r²SCAN puts Cu's and Ag's filled d levels too high, so such a compound's gap is typically 1 to 2 eV too narrow, and can close."], "structure": {"cell": {"a": 5.789, "b": 8.85, "c": 4.103}, "sites": [["Ag", "4i", 0, 0.2001, 0], ["Sr", "2c", 0.5, 0, 0.5], ["F", "4f", 0.25, 0.25, 0.5], ["F", "4g", 0.2706, 0, 0]], "relaxed_in": "r²SCAN", "before_relaxation": {"source": "a calculated one from the Alexandria database", "space_group": "Cmmm", "cell": {"a": 5.921, "b": 9.183, "c": 4.107}, "sites": [["Ag", "4i", 0, 0.1961, 0], ["Sr", "2c", 0.5, 0, 0.5], ["F", "4f", 0.25, 0.25, 0.5], ["F", "4g", 0.2713, 0, 0]]}}, "values": {"formation_energy_eV_per_atom": -2.399, "energy_above_hull_meV_per_atom": 80, "cohesive_energy_eV_per_atom": 3.98, "band_gap_eV": 1.57, "gap_is_direct": false, "least_direct_gap_eV": 1.58, "density_g_per_cm3": 5.99, "volume_Å3_per_atom": 15.02, "magnetic_order": "none", "dimensions_of_bonding": 3, "is_polar": false, "nearest_neighbours_Å": {"Ag–F": 2.36, "Sr–F": 2.44}, "neighbours": {"Ag": "6 F (2 at 2.36 and 4 at 2.55 Å) and 2 Ag at 3.03 Å [2 more F at 2.97 Å]", "Sr": "8 F (4 at 2.44 and 4 at 2.64 Å) [SrF₈ cube]", "F1": "4 Ag at 2.55 Å and 2 Sr at 2.64 Å", "F2": "2 Ag at 2.36 Å and 2 Sr at 2.44 Å"}, "shortest_distances_of_other_pairs_Å": {"Ag–Sr": 3.35}, "lowest_mixture_of_other_formulas": [{"formula": "AgF", "space_group": "P6_3/mmc", "share_of_atoms": 0.571, "formation_energy_eV_per_atom": -1.159, "structure_is_from": "our own calculations"}, {"formula": "SrF2", "space_group": "Fm-3m", "share_of_atoms": 0.429, "formation_energy_eV_per_atom": -4.24, "structure_is_from": "the Materials Project"}], "energy_above_that_mixture_meV_per_atom": 80}, "notes_on_the_results": {"notes": ["Through its 6 F, Ag shares edges with 5 Ag and 6 Sr, and corners with 4 Ag (Ag–F–Ag 180°). Through its 8 F, Sr shares edges with 12 Ag and 2 Sr, and corners with 4 Sr.", "The AgF in the mixture lies 20 meV per atom below a measured form, which is in space group Fm-3m (COD 9008598).", "No moments survive from a start with parallel spins.", "The band gap is indirect, from the zone-boundary point k = (0, 1, 0) to Γ. The least direct gap lies at Γ. Here k is in the reciprocal axes of the conventional cell."]}, "run_times": {"relaxation_and_ground_state": ["The learned potential PET-MAD, first guess at the structure, which DFT may not use (7 atoms): 16 s on 4 vCPUs (AMD EPYC).", "r²SCAN single point, 2 runs (7 atoms): 6 s (360 k-points) and 9 s (90 k-points, spin-polarised) on 4 vCPUs (AMD EPYC).", "r²SCAN relaxation (7 atoms, 90 k-points, 6 steps): 8 s on 4 vCPUs (AMD EPYC).", "r²SCAN single point with band energies, 2 runs (7 atoms, 90 k-points): 5 s (bands at 8 k-points) and 11 s (bands at 107 k-points) on 4 vCPUs (AMD EPYC).", "Together these used 3.7 vCPU-minutes."]}}